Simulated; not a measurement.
{"formula": "MgAl3", "space_group": "Pm-3m", "property": "relaxed structure and formation energy", "method": {"name": "r²SCAN", "program": "dft", "known_error": "On alloys and other crystals with few anions or none in our tests, it missed measured formation enthalpies by 0.05 eV per atom and volumes by 1.5% on average. Its competing phases and elements may have used any of our builds. Put on one zero, their energies agreed within 0.13 meV per atom in nine of ten, but about one magnetic run in fifty ended in another state."}, "notes": ["A learned potential took the relaxation's first steps, and DFT finished it. No distortion of lower symmetry was looked for, except any that an order of spins or orbitals brings, so the crystal may be unstable against one.", "The hull is built from a list of measured and predicted phases of these elements, in the same method. Most of those were relaxed by a learned potential and then loosely by DFT, which in a few left the potential's cell as it was.", "The states at the Fermi level are averaged over about 0.1 eV.", "The formation energy is relative to hcp Mg and fcc Al."], "values": {"formation_energy_eV_per_atom": 0.009, "energy_above_hull_meV_per_atom": 18, "cohesive_energy_eV_per_atom": 3.11, "band_gap_eV": 0.0, "states_at_fermi_level_per_eV_per_atom": 0.33, "unenhanced_sommerfeld_coefficient_mJ_per_K2_per_mol_of_atoms": 0.79, "density_g_per_cm3": 2.53, "volume_Å3_per_atom": 17.28, "magnetic_order": "none", "dimensions_of_bonding": 3, "is_polar": false, "nearest_neighbours_Å": {"Mg–Al": 2.9}, "neighbours": {"Mg": "12 Al at 2.90 Å [cuboctahedron]", "Al": "4 Mg at 2.90 Å and 8 Al at 2.90 Å [cuboctahedron]"}, "lowest_mixture_of_other_formulas": [{"formula": "MgAl2", "space_group": "P6_3/mmc", "share_of_atoms": 0.75, "formation_energy_eV_per_atom": -0.012, "structure_is_from": "the Materials Project"}, {"formula": "Al", "share_of_atoms": 0.25}], "energy_above_that_mixture_meV_per_atom": 18}, "structure": {"cell": {"a": 4.104}, "sites": [["Mg", "1a", 0, 0, 0], ["Al", "3c", 0, 0.5, 0.5]], "relaxed_in": "r²SCAN", "before_relaxation": {"source": "a calculated one from the Open Quantum Materials Database", "space_group": "Pm-3m", "cell": {"a": 4.138}, "sites": [["Mg", "1a", 0, 0, 0], ["Al", "3c", 0, 0.5, 0.5]]}}, "notes_on_the_results": {"notes": ["Another structure of this formula, one from the Materials Project in space group I4/mmm, lies 10 meV per atom above the crystal.", "The relaxed crystal is itself among the listed phases, one built by analogy with a form of MgGa₃.", "No moments survive from a start with parallel spins."]}, "run_times": {"relaxation_and_ground_state": ["The learned potential PET-MAD, first guess at the structure, which DFT may not use (4 atoms): 12 s on 4 vCPUs (AMD EPYC).", "r²SCAN single point, 3 runs (4 atoms): from 4 s (500 k-points, light settings) to 6 s (500 k-points, spin-polarised, light settings) on 4 vCPUs (AMD EPYC), summing to 15 s.", "r²SCAN relaxation, 2 runs (4 atoms, 4 steps): 5 s (9×9×9 k-mesh) and 10 s (3,456 k-points) on 4 vCPUs (AMD EPYC).", "r²SCAN single point with band energies (4 atoms, 686 k-points, bands at 140 k-points): 7 s on 4 vCPUs (AMD EPYC).", "Together these used 3.3 vCPU-minutes."]}}